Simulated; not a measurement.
{"formula": "DyPdGa", "space_group": "Pnma", "property": "Bader charges", "method": {"name": "r²SCAN, with Bader's analysis of the density", "program": "our DFT code", "known_error": "In our tests on ten compounds of lanthanides with 4f in the core, our DFT code's charge on the lanthanide was 0.03 to 0.08 e higher than VASP's, and no other element's differed by more."}, "notes": ["A Bader charge is not an oxidation state: in a salt it's usually smaller, and in an alloy it also counts how the atoms share the space.", "Our own script averages the atoms' charges, and gives any maximum of the density on a bond between two like atoms of a non-metal or metalloid to those atoms.", "Electrons between the atoms, as in an electride, count as an atom's unless the density has a maximum there.", "The remaining notes are on the crystal's structure and ground state.", "Dy is calculated as trivalent, with its 4f electrons held in the core, so their moment and levels are left out. Its PAW file is pslibrary's, regenerated with an added f projector that was set by agreement with VASP."], "caution": "The crystal's structure or ground state is in some doubt; see the notes after the results.", "structure": {"cell": {"a": 6.928, "b": 4.45, "c": 7.547}, "sites": [["Dy", "4c", 0.0174, 0.25, 0.2002], ["Pd", "4c", 0.2853, 0.25, 0.9065], ["Ga", "4c", 0.1793, 0.25, 0.5781]], "relaxed_in": "r²SCAN", "starting_structure": "a calculated one from the Materials Project"}, "values": {"mean_charges_e": {"Dy": 1.58, "Pd": -1.32, "Ga": -0.25}, "mean_basin_volumes_Å3": {"Dy": 16.8, "Pd": 23.4, "Ga": 18.0}}, "ground_state": {"method": "r²SCAN", "program": "our DFT code", "energy_above_hull_meV_per_atom": 0, "magnetic_order_without_4f_moments": "none"}, "notes_on_the_results": {"notes": ["The remaining notes are on the crystal's structure and ground state.", "Learned potentials relaxed some other structures of this formula and put them higher, and DFT didn't calculate them, so one may still be lower."]}, "run_times": {"this_property": ["Our DFT code, r²SCAN single point with Bader charges (12 atoms, 400 k-points): 21 s on 16 vCPUs (AMD EPYC)."]}}